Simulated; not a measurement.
{"formula": "Tm3U2O10", "space_group": "C2/m", "property": "magnetic ground state among collinear orders", "method": {"name": "r²SCAN+U (U = 1 eV on uranium)", "program": "our DFT code", "known_error": "On oxides and halides of Ce and uranium we have tested it on only two measured magnets, which are too few to give its error."}, "notes": ["The moments are spins alone, and a site's is that within a sphere whose radius is about 0.4 of its atom's shortest bond.", "A label such as O1 counts that element's sites, in the structure's order.", "The values with spin–orbit coupling rest on a further run, with no atom moved and the spins started along c. All the others leave it out. That run, and the one without it on the same k-points, are VASP's in r²SCAN+U, since our DFT code can't add it with our PAW files that hold 4f electrons in the core. VASP's hold them there too.", "Tm is calculated as trivalent, with its 4f electrons held in the core, so their moment and levels are left out. Its PAW file is pslibrary's, regenerated with an added f projector that was set by agreement with VASP.", "Tm's empty 4f level may really lie below the conduction band, and narrow the gap.", "The moments on uranium are the spins alone, without the orbital moment, which opposes the spin and is usually as large or larger. The real moments on uranium, and their order, may be quite different, or they may vanish.", "The ground state's band edges weren't searched for again with spin–orbit coupling, so its gap with that may be too wide. VASP's runs for spin–orbit coupling didn't start from the ground state's filling of the orbitals, and with a U they may have ended in others.", "In our tests on UO₂, CeO₂ and CeF₃, the gap in r²SCAN+U was about 1 to 3 eV too narrow (against the measured gaps in Chen and Kaltsoyannis, J. Phys. Chem. C 126, 11426, 2022; Lukens et al., Chemical Science, 2023; and Itoh et al., Journal of Luminescence, 2009).", "The ground state's values with spin–orbit coupling are our DFT code's without it, plus the changes that VASP finds in r²SCAN+U, since our DFT code can't add it with our PAW files that hold 4f electrons in the core."], "caution": "Some of these results are doubtful; see the notes after them.", "values": {"magnetic_order_without_4f_moments": "ferromagnetic", "kind_of_order_is_decided_in_this_method": false, "net_moment_without_4f_moments_μB_per_formula_unit": 1.0, "magnetisation_without_4f_moments_T": 0.064, "site_moments_without_4f_moments_μB": {"U": 0.53, "O1": -0.05}, "with_spin_orbit": {"sizes_of_spin_moments_without_4f_moments_μB": {"U": 0.48}, "net_spin_moment_without_4f_moments_μB_per_formula_unit": 0.86}, "without_it_on_the_same_k_points": {"sizes_of_spin_moments_without_4f_moments_μB": {"U": 0.54}, "net_spin_moment_without_4f_moments_μB_per_formula_unit": 1.0}, "list_of_orders": [{"order": "parallel spins", "energy_meV_per_magnetic_atom": 0}, {"order": "spins opposed in none of the U–U pairs at 3.75 Å, none at 3.77 Å, 1/3 at 5.27 Å and all at 7.34 Å", "energy_meV_per_magnetic_atom": 0.1}, {"order": "spins opposed in none of the U–U pairs at 3.75 Å, half at 3.77 Å, all at 5.27 Å and none at 7.34 Å", "energy_meV_per_magnetic_atom": 1.4}, {"order": "spins opposed in none of the U–U pairs at 3.75 Å, half at 3.77 Å, 2/3 at 5.27 Å and none at 7.34 Å", "energy_meV_per_magnetic_atom": 1.5}, {"order": "spins opposed in all of the U–U pairs at 3.75 Å, half at 3.77 Å, 2/3 at 5.27 Å and all at 7.34 Å", "energy_meV_per_magnetic_atom": 77}]}, "structure": {"cell": {"a": 11.579, "b": 5.267, "c": 8.231, "beta": 133.39}, "sites": [["Tm", "2a", 0, 0, 0], ["Tm", "4i", 0.3966, 0, 0.5962], ["U", "4i", 0.1987, 0, 0.795], ["O", "4h", 0, 0.2387, 0.5], ["O", "8j", 0.1029, 0.2497, 0.8941], ["O", "8j", 0.2027, 0.2549, 0.2933]], "relaxed_in": "r²SCAN+U (U = 1 eV on uranium)", "starting_structure": "a guess, made by putting other elements into another crystal's structure, and relaxing or resizing it with learned potentials"}, "ground_state": {"method": "r²SCAN+U", "program": "our DFT code", "energy_above_hull_meV_per_atom": 5}, "notes_on_the_results": {"notes": ["By their coarse meshes of k-points, the list's energies can be several meV off.", "The magnetic order is undecided, since the lowest states are too close to rank with confidence. One of them has opposed spins and no net moment, and the values are for another.", "This is the lowest state found from 16 collinear starts. The list's distances and energies, per U, are from rougher runs with fewer k-points, on the structure relaxed from parallel spins. With the full k-points, and relaxed only where that promised a gain, the best other state lies 0.1 meV per U higher. In the rougher runs, an opposed order at +1.5 meV per U has a gap in r²SCAN+U that is 0.20 eV wider than parallel spins'. The list leaves out further states, from +1.5 up.", "The electrons with a U may settle in several states, and this is the lowest that a search found in this cell."]}}